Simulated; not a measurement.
{"formula": "ZrTiRu", "space_group": "Cmcm", "property": "plasma frequency and Fermi velocity", "method": {"name": "r²SCAN", "program": "The DFT code and BoltzTraP2 26.3.1", "known_error": "In our tests on 28 metals, its plasma frequencies missed the measured ones by 13% in the median and were mostly too high, most of all in the magnets Fe and FeSn, at 1.7 and 2.6 times the measured."}, "notes": ["BoltzTraP2 interpolated the bands from 352 irreducible k-points. The sums over the Fermi surface are at 300 K, without spin–orbit coupling. The plasma frequency is Drude's, unscreened. All electrons are taken to have one mean free path λ, which isn't calculated. Correlations that make electrons heavier are left out."], "values": {"plasma_frequency_eV": 3.76, "rms_fermi_velocity_1e5_m_per_s": 3.47, "resistivity_times_mean_free_path_1e-16_ohm_m2": 13.4, "lowest_plasma_frequency_eV": 2.98, "highest_plasma_frequency_eV": 4.28, "resistivity_times_mean_free_path_along_best_axis_1e-16_ohm_m2": 10.3, "resistivity_times_mean_free_path_along_worst_axis_1e-16_ohm_m2": 21.3}, "structure": {"cell": {"a": 3.208, "b": 13.995, "c": 4.608}, "sites": [["Zr", "4c", 0, 0.0824, 0.25], ["Ti", "4c", 0, 0.7668, 0.25], ["Ru", "4c", 0, 0.4151, 0.25]], "relaxed_in": "r²SCAN", "starting_structure": "a calculated one from the Alexandria database"}, "ground_state": {"method": "r²SCAN", "program": "dft", "energy_above_hull_meV_per_atom": 51, "magnetic_order": "none"}, "notes_on_the_results": {"notes": ["The plasma frequency is 4.28 eV along a, 3.91 along c and 2.98 along b, with a root mean square of 3.76. On their own k-mesh, these sums have 0.78 states per eV and atom at the Fermi level.", "The resistivity times λ is 10.3 × 10⁻¹⁶ Ω m² along a, 12.5 along c and 21.3 along b, with a harmonic mean of 13.4."]}, "run_times": {"this_property": ["r²SCAN single point with band energies (6 atoms, 450 k-points, bands at 144 k-points): 27 s on 4 vCPUs (Intel Xeon).", "r²SCAN single point with band energies, 2 runs (6 atoms, 450 k-points): 8 s (bands at 352 k-points) and 8 s (bands at 320 k-points) on 16 vCPUs (AMD EPYC).", "BoltzTraP2, band interpolation and Boltzmann transport, 2 runs (6 atoms, 5 bands): 4 s (144 irreducible k-points) and 4 s (352 irreducible k-points) on 4 vCPUs (AMD EPYC).", "Together these used 6.6 vCPU-minutes."]}}